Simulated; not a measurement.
{"formula": "Ba2I3Br", "space_group": "C2/m", "property": "Bader charges", "method": {"name": "r²SCAN+rVV10, with Bader's analysis of the density", "program": "our DFT code", "known_error": "In our tests on over 100 crystals, our DFT code's and VASP's mean charges of an element differed by 0.01 e in the median, and by about 0.3 e at most, in perchlorates, where our DFT code's match a calculation with all the electrons."}, "notes": ["A Bader charge is not an oxidation state: in a salt it's usually smaller, and in an alloy it also counts how the atoms share the space.", "Our own script averages the atoms' charges, and gives any maximum of the density on a bond between two like atoms of a non-metal or metalloid to those atoms.", "The values leave out spin–orbit coupling.", "The remaining notes are on the crystal's structure and ground state.", "The gap of a halide in r²SCAN+rVV10 is typically 25 to 35% too narrow, by our tests.", "With spin–orbit coupling a gap in r²SCAN+rVV10 is usually too narrow, so it needn't be nearer the real one than the gap without."], "structure": {"cell": {"a": 19.094, "b": 5.235, "c": 12.209, "beta": 113.02}, "sites": [["Ba", "4i", 0.1109, 0, 0.4151], ["Ba", "4i", 0.3598, 0, 0.166], ["I", "4i", 0.162, 0, 0.0283], ["I", "4i", 0.2885, 0, 0.3958], ["I", "4i", 0.4466, 0, 0.7836], ["Br", "4i", 0.0722, 0, 0.6578]], "relaxed_in": "r²SCAN+rVV10", "starting_structure": "a calculated one from the Alexandria database"}, "values": {"mean_charges_e": {"Ba": 1.53, "I": -0.75, "Br": -0.8}, "mean_basin_volumes_Å3": {"Ba": 29.0, "I": 56.9, "Br": 40.2}}, "ground_state": {"method": "r²SCAN+rVV10", "program": "our DFT code", "energy_above_hull_meV_per_atom": 78, "magnetic_order": "none"}, "notes_on_the_results": {"notes": ["The basins leave out 4% of the cell, where the density is under 0.001 electrons per bohr³."]}, "run_times": {"this_property": ["Our DFT code, r²SCAN+rVV10 single point with Bader charges (12 atoms, 81 k-points): 38 s on 16 vCPUs (Intel Xeon)."]}}